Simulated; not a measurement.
{"formula": "Al2O3", "space_group": "C2/m", "property": "elastic stiffness", "method": {"name": "r²SCAN, from the stresses under strains of about 1% with the atoms relaxed, at 0 K", "program": "dft", "known_error": "In our tests of r²SCAN on semiconductors and insulators without moments, the bulk modulus was typically 6% from the measured one (167 crystals), and the shear modulus 4%, mostly too high (57)."}, "notes": ["The constants are the independent ones, in Voigt's notation, with x along a and y in the plane of a and b.", "The first three moduli are a polycrystal's, as Hill's means of Reuss's and Voigt's bounds, and they give the sound speeds and the Debye temperature. The hydrostatic bulk modulus is a single crystal's, in the limit of zero pressure. The minimum conductivity is Cahill's estimate of what vibrations alone would carry in the same solid fully disordered, at high temperature, and isn't the crystal's.", "An elastically stable crystal can still have unstable vibrations.", "The remaining notes are on the crystal's structure and ground state.", "A crystal with this formula and space group has been made, but this one began from another, predicted structure, and needn't have the same arrangement of atoms.", "The gap in r²SCAN is typically 20 to 30% too narrow, by our tests."], "caution": "Some of these results are doubtful; see the notes after them.", "structure": {"cell": {"a": 9.738, "b": 3.261, "c": 7.147, "beta": 104.64}, "sites": [["Al", "4i", 0.115, 0, 0.4313], ["Al", "4i", 0.238, 0, 0.8433], ["O", "4i", 0.0734, 0, 0.6664], ["O", "4i", 0.1923, 0, 0.0869], ["O", "4i", 0.3242, 0, 0.6234]], "relaxed_in": "r²SCAN", "starting_structure": "a calculated one from the Alexandria database"}, "values": {"bulk_modulus_GPa": 143, "shear_modulus_GPa": 55.7, "young_modulus_GPa": 148, "poisson_ratio": 0.33, "elastically_stable": true, "elastic_constants_GPa": {"C11": 210, "C12": 124, "C13": 75.8, "C22": 259, "C23": 105, "C33": 230, "C44": 122, "C55": 39.9, "C66": 60.5, "C15": -2.2, "C25": -42.9, "C35": 29.5, "C46": -24.5}, "density_g_per_cm3": 3.08, "hydrostatic_bulk_modulus_GPa": 141, "bulk_modulus_bounds_GPa": [141, 145], "shear_modulus_bounds_GPa": [40.6, 70.8], "universal_anisotropy_index": 3.8, "bulk_over_shear_modulus": 2.57, "young_moduli_along_x_y_z_GPa": [140, 95.8, 121], "linear_compressibilities_along_x_y_z_per_TPa": [3.07, 1.03, 2.99], "longitudinal_sound_speed_km_per_s": 8.4, "transverse_sound_speed_km_per_s": 4.25, "mean_sound_speed_km_per_s": 4.76, "debye_temperature_K": 638, "minimum_lattice_thermal_conductivity_W_per_m_K": 1.9}, "measured": ["Measured on Al2O3 (sapphire, R-3c): Debye temperature 1010 K.", "Measured on Al2O3 (phase not stated): Debye temperature 923 K.", "Measured on Al2O3 (phase not stated): Debye temperature 923 K (approximate).", "Measured on Al2O3 (phase not stated): Poisson's ratio 0.27 (ceramic, 298 K).", "Measured on Al2O3 (R-3c): Poisson's ratio 0.26 (FP alumina fiber).", "Measured on Al2O3 (R-3c): Poisson's ratio 0.23 (99% Al2O3 ceramic).", "Measured on Al2O3 (corundum, R-3c): Young's modulus 400 GPa.", "Measured on Al2O3 (R-3c): Young's modulus 390 GPa (99.5% Al2O3 ceramic).", "Measured on Al2O3 (corundum, R-3c): bulk modulus 252 GPa.", "Measured on Al2O3 (R-3c): bulk modulus 239 GPa (powder, X-ray diffraction under hydrostatic compression).", "Measured on Al2O3 (phase not stated): bulk modulus 254 GPa (298 K, adiabatic).", "Measured: density 3600 kg/m³ (θ, approximate value).", "Measured on Al2O3 (phase not stated): longitudinal speed of sound 10.52 km/s (approximate).", "Measured on Al2O3 (corundum, R-3c): longitudinal speed of sound 10.84 km/s.", "Measured on Al2O3 (R-3c): longitudinal speed of sound 10.7 km/s (ceramic, hot-pressed, density 3.92 g/cm3, ultrasonic velocity).", "Measured on Al2O3 (phase not stated): shear modulus 165 GPa (ceramic).", "Measured on Al2O3 (phase not stated): shear modulus 162 GPa (ceramic, high purity).", "Measured on Al2O3 (corundum, R-3c): shear modulus 163 GPa (polycrystal, 298 K).", "Measured on Al2O3 (sapphire, R-3c): transverse speed of sound 6.24 km/s (single crystal, average over crystal directions).", "Measured on Al2O3 (phase not stated): transverse speed of sound 6.16 km/s.", "Measured on Al2O3 (phase not stated): transverse speed of sound 6.373 km/s (polycrystal, 298 K, ultrasonic)."], "ground_state": {"method": "r²SCAN", "program": "dft", "energy_above_hull_meV_per_atom": 88, "magnetic_order": "none"}, "notes_on_the_results": {"notes": ["The crystal is so anisotropic that its polycrystal's shear modulus, and what follows from that, is only a rough guide.", "The remaining notes are on the crystal's structure and ground state.", "The crystal lies 88 meV per atom above another structure of this formula, a measured one (COD 2300448) in space group R-3c."]}, "run_times": {"this_property": ["r²SCAN relaxation in a fixed cell for the elastic constants, 8 runs (10 atoms, 180 k-points, 5 steps): 8 to 10 s each on 16 vCPUs (AMD EPYC), summing to 72 s.", "r²SCAN relaxation in a fixed cell for the elastic constants (10 atoms, 180 k-points, 3 steps): 7 s on 16 vCPUs (AMD EPYC).", "Together these used 21 vCPU-minutes."]}}